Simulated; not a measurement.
{"defect": "a dangling bond on Ga, backed by three As", "passivant": "Ge in place of the Ga", "place": "0.8 Å into the In₀.₅Ga₀.₅As from interface 2, the lower (110) face of In₀.₅Ga₀.₅As under Al₂O₃", "stack": "Al₂O₃ on In₀.₅Ga₀.₅As(110)", "series": ["one dangling bond's passivants (at H118, a dangling bond on Ga, backed by three As) in a stack of Al₂O₃ on In₀.₅Ga₀.₅As(110), by the passivant"], "model": "The clean cell has 262 atoms and is 11.8 × 12.5 Å in the plane. It repeats 18 Å of In₀.₅Ga₀.₅As and 12 Å of amorphous Al₂O₃, with no vacuum. The cell is a periodic stack of 18 Å of In₀.₅Ga₀.₅As(110), at its own r²SCAN lattice in the plane, and 12 Å of amorphous Al₂O₃, of about 3.2 g/cm³. The alloy is ordered, with In and Ga in alternate (110) planes, and Ga in the outer ones. The channel's two faces have 8 Ga–O, 4 As–Al, 2 Ga–H and 2 As–H bonds. The film has just enough oxygen to close every shell. The learned potentials NEP89 and PET-MAD melted the film and cooled it over about 110 ps, with restraints that kept the faces' chosen bonds, the layers and a small dipole, and kept it from crystallising. It was chosen from several such quenches for a clean gap and a weak field in the channel, in r²SCAN. r²SCAN made and undid 12 defects in it, to let it settle, and relaxed its atoms and its period. A real interface has many local structures, and this is only one model. Its faces' As was allowed to bond to the film's metal but not to O, which sets a large dipole. Six As and two Ga atoms there are threefold. In HSE06 the film's bands, and probably its defects' levels with them, lie 1.5 eV lower against the channel than on a cation-terminated (001) face, and the barrier for electrons is 1.2 eV in place of 2.8. Measured barriers are nearer the latter.", "method": "Plane-wave PAW DFT in our DFT code, with waves that fade out about a cutoff of 510 eV and end at 561, the one k-point (¼, ¼, ¼) and 0.01 eV of Gaussian smearing. The meta-GGA r²SCAN and the screened hybrid HSE06 each relaxed all the atoms, at a fixed lattice. The learned potential PET-MAD, which knows no charge, relaxed 9 starts of the bare defect and 12 with the passivant, and proposed their forms. Rough neutral single points, and then the relaxed states' orbitals, suggested which charges could be stable with the Fermi level between about -1.6 and 2.2 eV on HSE06's scale below. No charge past ±4 was tried, nor past ±2 in a cell that differs from the clean one only by an O atom or an added H. r²SCAN relaxed the likeliest forms, and any that were built by rule, with the charge +1, 0 or −1 when bare and +2, +1 or 0 with the passivant. HSE06 relaxed the lowest of them, and further starts. Each charge's lowest state was then solved again with a free spin and a search for lower electronic states. A charge counts only if it stays at the defect, and its periodic images are removed by this study's own solution of Komsa and Pasquarello's model for layered dielectrics. The single points are only of the charges that HSE06 holds. So small a cell can't show a shallow level. A layer's band edges are calculated apart, in the same functional on a k-mesh, and lined up by the potential at its inner atoms. They are the bulk material's, and lack a thin layer's confinement, though a monolayer's are those of the lone sheet. A crystal's have r²SCAN's shift from spin–orbit coupling, which nothing else has, and a glass's lie in the tails of its bands. No energy has vibrations or temperature.", "known_errors": "Against 10 measured activation energies of H₂'s reaction with dangling bonds and of the H's loss, with zero-point terms, HSE06 was 0.35 eV off on average (16% of their size). That missed our marks, but beat predicting no change between like cases. The others' mean misses were: HISS 0.36 eV (17%), r²SCAN 0.39 eV (18%). At the Si and Ge of a channel, its barriers counted from H₂ in the gas were on average 0.33 eV too low (21%), and its energies to free an H atom 0.48 eV too high (18%). Some of the measured barriers count from H₂ dissolved in the oxide, which could move that first error by 0.1 eV (6%) either way. Those are all in Si, SiGe, SiC or SiO₂, and no other material's, passivant's or step's energy was checked. r²SCAN's anharmonic X–H stretches were on average 2.6% from 12 measured ones, some of them on free surfaces. That failed our check, as it did no better between like cases than predicting no change. Against 10 measured levels of dangling bonds at Si and SiC under SiO₂, HSE06 was 0.58 eV off on average (28% of the gap). That failed our check, as it did no better between like cases than predicting no change. On Si its +1/0 levels were on average 0.31 eV too low (28%), and its 0/−1 levels 0.13 eV too high (12%). On SiC those of a C adatom over a second-layer C, which may not be the measured centre, were 2.01 eV too high (62%). Against 46 measured levels of main-group defects in bulk crystals, placed in the middle of such stacks' channels, HSE06 gave a value for 43, and was 0.13 eV off on average (7% of the gap). That missed our marks, but beat predicting no change between like cases. Against 24 measured levels of transition metals placed likewise, HSE06 was 0.18 eV off on average (13% of the gap). That passed our check. Against 9 measured levels in insulators, which are less surely assigned, HSE06 gave a value for 7, and was 0.54 eV off on average (8% of the insulator's calculated gap), mostly too low. That missed our marks, but beat predicting no change between like cases. Against 36 measured valence offsets at insulators, HSE06 was 0.73 eV off on average (36% of their size), mostly too low. That missed our marks, but beat predicting no change between like cases. HSE06's isotropic hyperfine couplings were a median of 22% from 9 measured ones. That missed our marks, but beat predicting no change between like cases. This stack's HSE06 barrier for holes from In₀.₅Ga₀.₅As into amorphous Al₂O₃, as a mean over its interfaces, is 1.04 eV (39%) over one laboratory's measurement. This stack's HSE06 barrier for electrons from the valence edge of In₀.₅Ga₀.₅As into amorphous Al₂O₃, as a mean over its interfaces, is 1.63 eV (48%) under the median of 2 laboratories' measurements. A 4×4 k-mesh moved r²SCAN's formation energies of seven defects by up to 0.03 eV (about 1%) in a stack on Si that is 12 Å wide, and a Si vacancy's by 0.18 eV (about 5%) in one of 11 Å. The search for forms had one round unless the method says two, and it can miss a lower one, above all in a glass. After one round, a harder search put some charge over 0.1 eV lower in r²SCAN in 18 of 70 random defects, by 0.55 eV on average (19% of those formation energies) and up to 1.3. After two, a third round did so in 8 of 50 others, by 0.47 eV on average (23% of those formation energies) and up to 1.0. A state with fewer than two unpaired electrons had our DFT code's light search for lower electronic states, and its standard one lowered none of 180 such states. In 139 defects, VASP's r²SCAN levels on the same structures differed by 0.02 eV on average (0.8% of the first layer's HSE06 gap). In 73 cases drawn at random, a wider search from another seed found a passivated form over 0.1 eV lower in r²SCAN for 21, by up to 3.44 eV (74% of its binding energy). In 69 cases, VASP's r²SCAN binding energy on the same structures differed by 0.03 eV on average (0.5%).", "notes": ["Bare: At a level outside the gap of In₀.₅Ga₀.₅As, one of the two charges would in time give its carrier to those bands. It stays at the defect here, since this thin cell's gap is wider or its own atoms hold it."], "conventions": "Edges, levels and orbitals count from each functional's own valence edge of In₀.₅Ga₀.₅As, where that layer comes nearest to the bare defect. A built-in field makes that edge vary with depth, which moves any energy that changes the charge. A binding energy is what it takes to remove the passivant, and a reaction energy is negative where passivation gives energy off. A solid element has its r²SCAN structure, a dense k-mesh, and no spin unless it's Cr, Mn, Fe, Co or Ni. A hybrid's energy for a metal is a doubtful zero, as the program often warned there of an unstable state, and its search lowered Co and Ni by 0.1 to 0.3 eV an atom. An energy at an edge or at mid-gap has the Fermi level there in In₀.₅Ga₀.₅As, and each defect in its lowest held charge. Atoms keep their numbers in the clean stack, added ones follow those, and z runs across the layers. Each near atom is at its periodic image nearest the defect, so a bond may cross the cell's edge. An IAO charge is an atom's charge in our DFT code's intrinsic atomic orbitals.", "band_edges_eV": {"HSE06": {"In₀.₅Ga₀.₅As": {"valence": 0.0, "conduction": 0.52}, "amorphous Al₂O₃": {"valence": -3.28, "conduction": 2.16}}, "HISS": {"In₀.₅Ga₀.₅As": {"valence": 0.0, "conduction": 0.84}, "amorphous Al₂O₃": {"valence": -3.83, "conduction": 2.68}}, "TASK": {"In₀.₅Ga₀.₅As": {"valence": 0.0, "conduction": 0.83}, "amorphous Al₂O₃": {"valence": -2.86, "conduction": 3.26}}, "r²SCAN": {"In₀.₅Ga₀.₅As": {"valence": 0.0, "conduction": 0.19}, "amorphous Al₂O₃": {"valence": -2.64, "conduction": 1.74}}, "G₀W₀ from HSE06, in the bulk crystal, on HSE06's scale, with no like correction to the defect's levels": {"known_error": "G₀W₀'s edges aren't shown to be better than the hybrids'. It has no vertex terms or vibrations, its gap of Si is 1.41 eV, or 26% over the 1.12 measured at room temperature, and a start from r²SCAN made seven crystals' gaps 6 to 15% narrower.", "In₀.₅Ga₀.₅As": {"valence": -0.53, "conduction": 0.14}}}, "reaction_energy_at_mid-gap_eV": {"exchanging atoms with Ge and α-Ga": {"HSE06": 1.1, "HISS": 1.26, "r²SCAN": 0.95}}, "effect on the gap of In₀.₅Ga₀.₅As": {"bare, it has the charge +1 across the gap, as a fixed charge or an ionised donor; with the passivant, it has a deep level in the gap": ["HSE06", "HISS", "TASK"], "bare, it has the charge +1 across the gap, as a fixed charge or an ionised donor; with the passivant, it is neutral across the gap": ["r²SCAN"]}, "lowest_held_charges_as_the_Fermi_level_rises_through_that_gap": {"bare": {"HSE06": ["+1"], "HISS": ["+1"], "TASK": ["+1"], "r²SCAN": ["+1"]}, "passivated": {"HSE06": ["+2", "+1", "0"], "HISS": ["+2", "+1", "0"], "TASK": ["+1", "0"], "r²SCAN": ["0"]}}, "charge_transition_levels_eV": {"bare": {"+1/0": {"HSE06": 1.23, "HISS": 1.44, "TASK": 1.09, "r²SCAN": 0.91}, "0/−1": {"HSE06": 1.24, "HISS": 1.52, "TASK": 1.29, "r²SCAN": 0.99}}, "passivated": {"+2/+1": {"HSE06": 0.01, "HISS": 0.1, "TASK": -0.23, "r²SCAN": -0.23}, "+1/0": {"HSE06": 0.2, "HISS": 0.4, "TASK": 0.05, "r²SCAN": -0.01}}}, "agreement_of_the_functionals": {"all_give_the_reaction_with_the_elements_one_sign": true}, "bare_at_mid-gap_in_HSE06": [{"charge": "+1", "net_spin_moment_mu_B": 0, "atoms": [{"atom": "Ga5", "bonds_angstrom": {"As17": 2.429, "As6": 2.46, "As1": 2.465}, "bond_angles_degrees": [113.7, 122.4, 122.9], "iao_charge": 0.24, "iao_charge_in_the_clean_stack": 0.08}], "largest_move_of_a_host_atom_angstrom": {"within 5 Å": 0.57, "beyond": 0.07}, "included_correction_for_periodic_images_eV": 0.06}], "passivated_in_HSE06": [{"charge": "+2", "net_spin_moment_mu_B": 0, "atoms": [{"atom": "Ge263", "bonds_angstrom": {"As17": 2.389, "As6": 2.419, "As1": 2.421}, "bond_angles_degrees": [111.9, 123.4, 123.7], "iao_charge": 0.37}], "new_bonds_angstrom": {"As1–Ge263": 2.42, "As6–Ge263": 2.42, "As17–Ge263": 2.39}, "largest_move_of_a_host_atom_angstrom": {"within 5 Å": 0.16, "beyond": 0.11}, "localised_orbitals": [{"eV": 0.43, "spin": "both", "filling": 0.0, "share_on_the_near_atoms": 0.78, "largest_shares": {"Ge263": 0.42}}], "included_correction_for_periodic_images_eV": 0.22}, {"charge": "+1", "net_spin_moment_mu_B": 1, "atoms": [{"atom": "Ge263", "bonds_angstrom": {"As17": 2.454, "As6": 2.507, "As1": 2.508}, "bond_angles_degrees": [108.3, 116.8, 117.1], "iao_charge": 0.17}], "new_bonds_angstrom": {"As1–Ge263": 2.51, "As6–Ge263": 2.51, "As17–Ge263": 2.45}, "largest_move_of_a_host_atom_angstrom": {"within 5 Å": 0.08, "beyond": 0.06}, "hirshfeld_spins": {"Ge263": 0.47, "As6": 0.09, "As1": 0.08, "As17": 0.08}, "hyperfine_couplings_MHz": [{"atom": "Ge263", "isotope": "Ge-73", "isotropic": -197.6, "principal_values": [-242.5, -175.3, -175.1]}, {"atom": "In18", "isotope": "In-115", "isotropic": 110.5, "principal_values": [98.9, 102.5, 130.2]}, {"atom": "As1", "isotope": "As-75", "isotropic": 72.2, "principal_values": [39.3, 50.6, 126.7]}, {"atom": "As6", "isotope": "As-75", "isotropic": 49.3, "principal_values": [12.8, 23.6, 111.6]}], "localised_orbitals": [{"eV": 0.71, "spin": "down", "filling": 0.0, "share_on_the_near_atoms": 0.76, "largest_shares": {"Ge263": 0.34, "As6": 0.1, "As1": 0.09, "As17": 0.07}}], "included_correction_for_periodic_images_eV": 0.06}, {"charge": "0", "net_spin_moment_mu_B": 0, "atoms": [{"atom": "Ge263", "bonds_angstrom": {"As17": 2.536, "As6": 2.612, "As1": 2.617}, "bond_angles_degrees": [100.7, 107.0, 107.0], "iao_charge": 0.04}], "new_bonds_angstrom": {"As1–Ge263": 2.62, "As6–Ge263": 2.61, "As17–Ge263": 2.54}, "largest_move_of_a_host_atom_angstrom": {"within 5 Å": 0.08, "beyond": 0.03}, "localised_orbitals": [{"eV": -0.17, "spin": "both", "filling": 1.0, "share_on_the_near_atoms": 0.56, "largest_shares": {"Ge263": 0.23, "As6": 0.1, "As1": 0.09, "As17": 0.05}}], "included_correction_for_periodic_images_eV": 0.0, "near_atoms_angstrom": {"Ge263": [0.0, 0.0, 0.0], "As17": [1.06, -0.02, 2.3], "As6": [-1.68, 2.0, -0.05], "As1": [-1.66, -2.02, -0.09], "O233": [-0.94, 1.09, -3.23], "O202": [1.53, -0.42, -3.56], "O207": [1.6, -3.31, -1.64], "Al255": [-0.06, -0.26, -4.02], "In21": [2.7, 2.02, 2.22], "In24": [2.76, -2.01, 2.25], "Al257": [-0.1, 2.7, -3.15], "O220": [-3.09, -0.61, -2.72], "Ga2": [-0.59, -4.08, 0.62], "Ga4": [-0.62, 4.11, 0.57], "In15": [-3.06, 2.03, 2.18], "In18": [-3.11, -2.04, 2.1], "O117": [0.91, 3.7, -2.19]}}], "run_times": ["r²SCAN relaxation in our DFT code, 6 runs (261 to 262 atoms): 150 to 309 s each on 16 vCPUs (AMD EPYC).", "search of the defect's forms with the learned potential PET-MAD, 2 runs (261 atoms): 148 to 213 s each on 16 vCPUs (AMD EPYC).", "r²SCAN single point with a search for lower states in our DFT code, 4 runs (261 to 262 atoms): 119 to 190 s each on 32 vCPUs (AMD EPYC).", "r²SCAN rough single points on the proposed forms in our DFT code, 3 runs (261 atoms): 98 to 213 s each on 16 vCPUs (AMD EPYC, Intel Xeon).", "r²SCAN relaxation in our DFT code, 3 runs (261 atoms): 173 to 274 s each on 32 vCPUs (AMD EPYC).", "HSE06 relaxation in our DFT code, 4 runs (261 to 262 atoms): 20 to 40 s each on one H200.", "HSE06 single point with a search for lower states in our DFT code, 4 runs (261 to 262 atoms): 54 to 59 s each on one H200.", "HISS single point with a search for lower states in our DFT code, 3 runs (261 atoms): 71 to 73 s each on one H200.", "HISS single point with a search for lower states in our DFT code, 4 runs (261 to 262 atoms): 73 to 98 s each on one H100.", "TASK single point with a search for lower states in our DFT code, 4 runs (261 to 262 atoms): 118 to 182 s each on 32 vCPUs (AMD EPYC, Intel Xeon).", "r²SCAN relaxation in our DFT code, 7 runs (261 atoms): 14 to 36 s each on one H100.", "r²SCAN single point with a search for lower states in our DFT code, 3 runs (261 atoms): 16 to 25 s each on one H100.", "HSE06 relaxation in our DFT code, 3 runs (261 atoms): 22 to 37 s each on one H100.", "HSE06 single point with a search for lower states in our DFT code, 3 runs (261 atoms): 56 to 71 s each on one H100.", "TASK single point with a search for lower states in our DFT code, 3 runs (261 atoms): 16 to 20 s each on one H100."]}